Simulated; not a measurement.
{"film": "amorphous Ga–Zn oxide (Ga:Zn = 5:1)", "defect": "a proton", "series": "Protons in whole cells of amorphous In–Ga–Zn oxides, from film to film", "method": "Plane-wave PAW DFT in our DFT code, at the one k-point (¼, ¼, ¼) and at the film's own fixed lattice. r²SCAN found the structures, with the middle of a smooth cutoff at 330 eV in the searches and then at 540 eV. HSE06, DD-PBE0 and HISS are single points at those structures, at 510 eV. DD-PBE0 has 1/ε∞ = 0.309 of exact exchange, by the film's calculated ε∞, and HISS is a double range-separated hybrid. An even number of electrons was relaxed without spin, and then tested for a lower magnetic state in r²SCAN, but not in the hybrids. \"HSE06, relaxed\" has each structure converged again in HSE06. The search alone was at the k-point (½, ½, ½). A site is named by the metals about its O in the perfect film. The proton was relaxed from three starts on every O, and from more on the lower ones, with no anneal of the film. The hydride was relaxed in holes throughout the cell, and again about the lowest. A minimum or a hop wasn't kept if its atoms that move over 0.5 Å are 20 or more, and form a chain across the cell, and so join their own images. A glass can relax for good when it's disturbed. So at low or limiting minima the defect was undone and the film relaxed, and any gain of over 0.05 eV was added back there, and at each minimum that is nearer to that film than to the first. That test can miss a gain, so a low site may still owe some of its depth to one. It can also find a gain that a form hadn't taken, which puts that form too high. At −1, H was also searched throughout the cell as a hydroxyl beside two electrons that metals trap, mostly by drawing two metals together as the O between them made way. That search was at (¼, ¼, ¼), and passed over any form whose undoing left the glass itself lower. Each such form has its own correction for images. It had no hops, so how fast it arises is unknown. Hops between those minima were then tried in rounds, the likeliest to carry the flow first, by nudged elastic bands or from guessed saddles, and each saddle was converged and relaxed down both sides. It gets the lesser of their gains, and lies no lower than either. A converged elastic band also joins its own ends, at its top, and a low one that failed to was run longer, with twice the images. A band can step over a narrow saddle or a gain, or pass through a minimum or a hop that spans the cell, and so may join its ends too low. The search paired only minima whose O lie within 3.5 Å in the perfect film, and tried at most two hops between two O. But the film can shift two O together, so a last stage also allowed pairs whose O lie further apart, and any hop that was guessed to be low. It tried those that were likely to lower the way across, in up to six rounds. The long-range barrier is the top of the lowest way that was found from a site to its own periodic image, over the cell's lowest site, without the zero-point energy. The diffusivity D is that of one defect in equilibrium on the whole periodic network, as the mean of three axes. The search aims at the lowest way in any direction, so D is often that of one channel, which repeats from cell to cell. Rates are from harmonic transition-state theory with quantum modes and no thermal expansion, times Skodje and Truhlar's tunnelling factor for a parabolic barrier. A prefactor is one saddle's rate divided by exp(−barrier/kT), so it includes the zero-point energy, which the barrier leaves out. Every method's rate has r²SCAN's prefactor, in which any other mode within 15 cm⁻¹ of zero counts as 15. The modes are the whole cell's, at the search's settings. A site's share of the time includes its vibrations' free energy, and a rate from the lowest site counts only for that site's share. Only the sites and saddles that matter most were converged at 540 eV, and have their own hybrids and modes. The rest keep the search's energies, moved as those moved on average, though a hybrid can reorder them by a few tenths of an eV. A linear fit of ours, of the hybrids' energies to interatomic distances, then picked any further minima of charge +1 that a hybrid might put under the lowest, and up to three of those were converged too. One was passed over if it lay in another relaxed film, or if its own or a neighbour's undoing showed a gain in r²SCAN, or by that fit one of over half its depth in a hybrid. No value is the fit's. It also picked saddles to converge, where their assumed heights made a hybrid's way across seem too low or too high. A step's free energy is never taken as lower than that of either end. Where unconverged minima more than halved D in that way, the weightiest were converged too. A missed hop would make D too low, and a missed deeper site too high. A real film also has rarer and deeper sites than one cell, and other defects that trap, so fewer defects should move more slowly there. A formation energy has the Fermi level at the same method's conduction edge, with the atoms at rest, counts O from ½O₂ and H from ½H₂, and has Kumagai and Oba's correction for a charge's images, as the mean over the cell's converged structures at that charge. The level is the Fermi level at which the lowest forms that were found at the two charges tie, wherever they lie in the cell. It's counted from that edge, so one in the gap is negative. D at the edge is for the Fermi level at the conduction edge, if the proton freely becomes the cell's lowest hydride or, where that was searched, its lowest hydroxyl beside two trapped electrons, which are assumed not to move. It counts H's own three modes in each. A hydride can in fact hop, which may raise it by several decades where the (+1/−1) level is in the gap, while a lower form at −1 would lower it. In, Ga and Zn count as bonded to O within 2.65, 2.35 and 2.5 Å, and to H within 2.45, 2.2 and 2.25. A bond to O is broken or made if it passes that by 0.15 Å on both sides.", "film's_making": "The film is modelled by 8 cubic, periodic and stoichiometric cells of 174 atoms, with no surface and no hydrogen of their own. A learned potential cooled each from a melt, at 10 K/ps from 1,900 to 700 K, at no pressure. r²SCAN relaxed the cells to zero pressure, though a cube keeps a shear stress of about 1 GPa, and aged them: it put a vacancy (neutral, and +2) or a proton at each O, or a hydride beside each metal atom, relaxed, undid that and relaxed again, and kept any form that was over 0.04 eV lower with no O–O or metal–metal bond. A wider search can still find lower ones. A sputtered or ALD film isn't made so, and its structure may differ.", "known_errors": "In six cells of different compositions, r²SCAN's search went on with more starts at every O and about 70% more hops, but within its limits on which minima it pairs. That moved the barrier by at most 0.04 eV (3%), and D at 300 °C by at most 0.4 of a decade. An anneal by a learned potential, of 32 ps at up to 900 K, then led to a deeper site in two, by 0.12 and 0.18 eV (9 and 15% of the barrier, and about a decade in D), or in all six, by up to 0.5, if changes that span the cell count. In 14 cells the lowest site and the two weightiest saddles were converged again in a cell eight times as large, in r²SCAN at the lower cutoff and with no new search. The heights of 27 saddles moved by 0.12 eV (root mean square; 9% of the mean barrier), and by up to 0.3, while 1 didn't converge. None of those cells was of lowered density. Some of a site's depth in a hybrid may be a gain of the film's that r²SCAN lacks. The remaining tests were of single hops in such films. At the full cutoff and with opposite finite differences, 12 hops' r²SCAN prefactors moved by 0.08 of a decade (root mean square; 20%), but the harmonic approximation itself wasn't tested. At the same structures, 31 r²SCAN barriers differed in VASP by 0.05 eV (root mean square; 6%). Against the RPA at the same structures, 36 barriers of defects with H were on average 12% lower in r²SCAN, and 7 to 8% in HSE06 and DD-PBE0, while HISS's scattered by 12%. For 24 of bare vacancies, the root mean square difference was 5% in HSE06 and DD-PBE0, 10% in r²SCAN and 14% in HISS.", "lab_check": "For H⁺ in crystalline In₂O₃, HSE06's diffusivity at 450 °C was 6 times the measured one, within our bar of 30 times, but its activation energy was 44% (0.21 eV) too high, which misses our bar of 25%. In amorphous InGaZnO₄, HSE06's diffusivity (a geometric mean of eight cells) was off from four measured ones by a factor of 12 (from the logarithms' root mean square), within the bar of 30, being about 12 times too low at 100 °C and 19 times too high at 400. Its activation energy was 54% (0.44 eV) over the slope through those four, which misses the bar of 25%, and the other methods' were 46 to 68% over. The search was widened after the first comparison, in which HSE06 had a factor of 14 and 61%. The four are from one study, by way of a later paper's figure, of films rich in H whose ratio we took to be 1:1:1, and don't lie on one line: deuterium's slope up to 200 °C is 0.89 eV, and H's from 300 °C is 1.29. In crystalline ZnO, where we set no bar as measured slopes disagree, HSE06's diffusivity at 300 °C was about 85 times two measured ones, which traps may lower. Models of films' anneals and transistors' drift that were built on like calculations have missed their tests against measurements.", "cell": {"name": "cell 1", "atoms": "Ga60 Zn12 O102", "side_Å": 12.77, "film's_density_g/cm³": 5.2, "defects_per_cm³": "5e+20"}, "search": "456 relaxations and 360 tried hops gave 323 minima and 318 saddles that were kept. Of those, 7 sites and 9 tops were converged at 540 eV and kept, which in r²SCAN at 300 °C have 97% of the defect's time and 93% of the resistance. The main ones are given.", "lowest_sites": [{"site": "O 76 (Ga2Zn)", "hydrogen": [{"nearest_O_Å": 0.969, "next_O_Å": 2.19, "between_those_O_Å": 3.02, "nearest_O's_metals": "Ga at 1.88 Å (5 O), Zn at 1.97 Å (4 O)", "Bader_charge_e": 0.6}], "film's_change": {"furthest_move": "Zn by 1.01 Å", "move_over_0.5_Å": "1 Zn, 1 Ga and 4 O", "bonds_broken": "2 Ga–O and 2 Zn–O", "bonds_made": "2 Ga–O and 1 Zn–O"}, "over_the_lowest_eV": {"r²SCAN": 0.0, "HSE06": 0.0, "DD-PBE0": 0.0, "HISS": 0.0, "HSE06, relaxed": 0.0}, "share_of_the_defect's_time_in_r²SCAN": {"100 °C": "45%", "400 °C": "27%"}}, {"site": "O 76 (Ga2Zn)", "hydrogen": [{"nearest_O_Å": 0.976, "next_O_Å": 1.99, "between_those_O_Å": 2.91, "nearest_O's_metals": "Ga at 1.90 Å (5 O), Zn at 1.98 Å (4 O)", "Bader_charge_e": 0.61}], "film's_change": {"furthest_move": "Zn by 1.03 Å", "move_over_0.5_Å": "1 Zn and 4 O", "bonds_broken": "2 Ga–O and 2 Zn–O", "bonds_made": "2 Ga–O and 1 Zn–O"}, "over_the_lowest_eV": {"r²SCAN": 0.0, "HSE06": 0.02, "DD-PBE0": 0.03, "HISS": 0.06, "HSE06, relaxed": 0.02}, "share_of_the_defect's_time_in_r²SCAN": {"100 °C": "27%", "400 °C": "17%"}}], "lowest_way_across_in_r²SCAN": {"steps": 11, "sites": "O 138 (Ga2Zn), O 74 (Ga3), O 117 (GaZn2), O 141 (GaZn3), O 168 (Ga2Zn), O 121 (Ga2Zn), O 89 (Ga3), O 133 (GaZn2), O 138 (Ga2Zn)"}, "limiting_steps": [{"step": "the proton moves to another O, with its O–H bond whole at the top", "top": "a saddle", "sites": ["GaZn2", "Ga2Zn"], "H_moves_Å": 3.28, "film's_change": {"furthest_move": "Zn by 3.33 Å", "move_over_0.5_Å": "1 Zn and 3 O", "bonds_broken": "1 Ga–O and 3 Zn–O", "bonds_made": "1 Ga–O and 3 Zn–O"}, "hydrogen": [{"nearest_O_Å": 1.001, "next_O_Å": 1.66, "between_those_O_Å": 2.59, "nearest_O's_metals": "Zn at 1.99 Å (5 O), Zn at 2.10 Å (4 O), Ga at 2.25 Å (6 O)", "Bader_charge_e": 0.6}], "atoms_within_3.5_Å_of_the_moving_H_xyz": "H 0.00 0.00 0.00; O 0.74 0.67 0.10; O -1.49 -0.48 -0.55; Zn -0.39 1.89 -1.00; Zn 2.15 -0.59 -0.79; Ga -2.18 -0.26 1.13; O 0.93 -1.94 -1.30; Ga -0.92 -1.94 -1.41; Ga -0.16 1.88 1.76; O -0.95 0.33 2.48; O -1.83 1.87 0.63; O -1.67 -2.09 1.67; Ga 2.43 0.14 2.08; O 1.36 -1.32 2.58; O -0.98 1.52 -2.83; O 1.60 1.72 2.46; O 0.39 3.42 0.62", "imaginary_wavenumber_cm⁻¹": 68, "over_the_lowest_site_eV": {"r²SCAN": 1.36, "HSE06": 1.41, "DD-PBE0": 1.45, "HISS": 1.58, "HSE06, relaxed": 1.41}, "prefactor_from_r²SCAN's_lowest_site_THz": {"100 °C": 33.0, "200 °C": 26.0, "300 °C": 23.0, "400 °C": 21.0}, "share_of_the_network's_resistance_in_r²SCAN": {"100 °C": "90%", "400 °C": "61%"}, "sets_the_barrier_in": ["r²SCAN", "HSE06", "HSE06, relaxed"]}, {"step": "the proton moves to another O, with its O–H bond whole at the top", "top": "a saddle", "sites": ["Ga2Zn", "Ga3"], "H_moves_Å": 2.32, "film's_change": {"furthest_move": "O by 0.98 Å", "move_over_0.5_Å": "3 O", "bonds_broken": "1 Ga–O", "bonds_made": "2 Ga–O"}, "hydrogen": [{"nearest_O_Å": 0.988, "next_O_Å": 1.95, "between_those_O_Å": 2.69, "nearest_O's_metals": "Ga at 1.88 Å (4 O), Ga at 2.11 Å (5 O), Ga at 2.30 Å (5 O)", "Bader_charge_e": 0.61}], "atoms_within_3.5_Å_of_the_moving_H_xyz": "H 0.00 0.00 0.00; O -0.82 -0.51 -0.20; O 0.19 1.77 0.80; Ga -1.27 0.97 1.50; Ga -0.78 -0.59 -2.08; O -0.91 -0.67 2.40; O 0.93 -0.13 -2.51; Ga -1.35 -2.03 1.15; Zn 1.77 1.58 1.82; O 2.95 0.55 0.60; O -0.40 -3.16 0.00; O -2.09 0.61 -2.58; O -3.04 1.25 1.05; O 2.03 -2.38 1.49", "imaginary_wavenumber_cm⁻¹": 139, "over_the_lowest_site_eV": {"r²SCAN": 1.52, "HSE06": 1.57, "DD-PBE0": 1.6, "HISS": 1.66, "HSE06, relaxed": 1.57}, "prefactor_from_r²SCAN's_lowest_site_THz": {"100 °C": 110.0, "200 °C": 98.0, "300 °C": 93.0, "400 °C": 89.0}, "share_of_the_network's_resistance_in_r²SCAN": {"100 °C": "2%", "400 °C": "16%"}}, {"step": "the proton moves to another O", "top": "a saddle", "sites": ["Ga3", "Ga3"], "H_moves_Å": 2.31, "film's_change": {"furthest_move": "Ga by 0.41 Å", "bonds_made": "1 Ga–O"}, "hydrogen": [{"nearest_O_Å": 1.13, "next_O_Å": 1.35, "between_those_O_Å": 2.47, "nearest_O's_metals": "Ga at 1.95 Å (5 O), Ga at 1.99 Å (5 O), Ga at 2.06 Å (5 O)", "Bader_charge_e": 0.61}], "atoms_within_3.5_Å_of_the_moving_H_xyz": "H 0.00 0.00 0.00; O 0.19 -0.74 -0.83; O -0.29 0.81 1.03; Ga -2.02 0.42 0.60; Ga 1.63 -1.49 0.23; Ga 1.31 0.65 -1.87; O 0.49 2.16 -1.15; O -2.11 0.78 -1.19; Ga -1.25 -2.11 -0.74; O 2.55 0.04 -0.37; O -2.12 -1.41 0.77; Ga 0.54 0.53 2.69; O 1.45 -1.09 2.16; O 0.37 -2.92 0.66; Ga 0.95 2.93 0.42; Ga -1.15 2.10 -2.24; O -0.06 0.88 -3.20; O 1.43 2.34 2.12", "imaginary_wavenumber_cm⁻¹": 337, "over_the_lowest_site_eV": {"r²SCAN": 1.46, "HSE06": 1.51, "DD-PBE0": 1.55, "HISS": 1.63, "HSE06, relaxed": 1.49}, "prefactor_from_r²SCAN's_lowest_site_THz": {"100 °C": 110.0, "200 °C": 66.0, "300 °C": 46.0, "400 °C": 35.0}, "share_of_the_network's_resistance_in_r²SCAN": {"100 °C": "5%", "400 °C": "6%"}}, {"step": "the proton moves to another O", "top": "a saddle", "sites": ["Ga3", "Ga2Zn"], "H_moves_Å": 2.23, "film's_change": {"furthest_move": "Zn by 0.41 Å", "bonds_made": "2 Ga–O"}, "hydrogen": [{"nearest_O_Å": 1.111, "next_O_Å": 1.42, "between_those_O_Å": 2.48, "nearest_O's_metals": "Ga at 1.91 Å (4 O), Ga at 2.03 Å (5 O), Zn at 2.06 Å (4 O)", "Bader_charge_e": 0.63}], "atoms_within_3.5_Å_of_the_moving_H_xyz": "H 0.00 0.00 0.00; O 0.85 0.71 -0.01; O -0.70 -1.19 0.32; Ga 2.14 -0.41 -0.85; Ga 0.61 -1.87 1.44; Ga 0.79 1.33 1.92; O 1.78 -2.05 -0.10; O 1.41 -0.45 2.32; O -1.00 1.49 2.24; O -1.86 0.24 -2.27; Ga -1.22 -2.59 -0.82; Zn 1.60 2.57 -0.52; O 1.71 0.15 -2.67; O -0.75 2.98 -1.33; Zn -2.40 1.89 -1.38; Zn -0.28 -0.45 -3.32; O -0.70 -2.27 -2.56", "imaginary_wavenumber_cm⁻¹": 384, "over_the_lowest_site_eV": {"r²SCAN": 1.29, "HSE06": 1.39, "DD-PBE0": 1.47, "HISS": 1.58, "HSE06, relaxed": 1.39}, "prefactor_from_r²SCAN's_lowest_site_THz": {"100 °C": 6300.0, "200 °C": 2800.0, "300 °C": 1700.0, "400 °C": 1200.0}, "share_of_the_network's_resistance_in_r²SCAN": {"100 °C": "0%", "400 °C": "0%"}, "sets_the_barrier_in": ["DD-PBE0", "HISS"]}], "long-range_barrier_eV": {"r²SCAN": 1.36, "HSE06": 1.41, "DD-PBE0": 1.47, "HISS": 1.58, "HSE06, relaxed": 1.41}, "its_range_across_methods": {"eV": 0.22, "percent_of_their_mean": 15}, "that_barrier_plus_the_lowest_site's_formation_energy_eV": {"r²SCAN": 0.59, "HSE06": 0.84, "DD-PBE0": 1.4, "HISS": 1.29, "HSE06, relaxed": 0.87}, "level_(+1/−1)_between_the_lowest_forms,_with_H⁻_alone_at_−1,_from_the_conduction_edge_eV": {"r²SCAN": 0.65, "HSE06": 0.44, "DD-PBE0": -0.08, "HISS": 0.07, "HSE06, relaxed": 0.42}, "that_level_with_the_lower_of_H⁻_and_a_hydroxyl_beside_two_trapped_electrons_eV": {"r²SCAN": 0.51, "HSE06": 0.32, "DD-PBE0": -0.21, "HISS": -0.08, "HSE06, relaxed": 0.3}, "methods_agree_on_that_one's_sign": false, "diffusivity": {"100 °C": {"log10_of_D_in_cm²/s": {"r²SCAN": -19.4, "HSE06": -19.9, "DD-PBE0": -20.5, "HISS": -22.0, "HSE06, relaxed": -19.9}, "range_in_decades": 2.6, "log10_of_D_at_the_edge": {"r²SCAN": -19.4, "HSE06": -19.9, "DD-PBE0": -25.9, "HISS": -24.1, "HSE06, relaxed": -19.9}, "proton's_over_deuteron's_in_r²SCAN": 1.1}, "200 °C": {"log10_of_D_in_cm²/s": {"r²SCAN": -15.7, "HSE06": -16.1, "DD-PBE0": -16.5, "HISS": -17.6, "HSE06, relaxed": -16.1}, "range_in_decades": 1.9, "log10_of_D_at_the_edge": {"r²SCAN": -15.7, "HSE06": -16.1, "DD-PBE0": -20.7, "HISS": -19.2, "HSE06, relaxed": -16.1}, "proton's_over_deuteron's_in_r²SCAN": 1.1}, "300 °C": {"log10_of_D_in_cm²/s": {"r²SCAN": -13.2, "HSE06": -13.5, "DD-PBE0": -13.8, "HISS": -14.7, "HSE06, relaxed": -13.5}, "range_in_decades": 1.5, "log10_of_D_at_the_edge": {"r²SCAN": -13.2, "HSE06": -13.5, "HSE06, relaxed": -13.5}, "proton's_over_deuteron's_in_r²SCAN": 1.2}, "400 °C": {"log10_of_D_in_cm²/s": {"r²SCAN": -11.5, "HSE06": -11.7, "DD-PBE0": -12.0, "HISS": -12.7, "HSE06, relaxed": -11.7}, "range_in_decades": 1.2, "log10_of_D_at_the_edge": {"r²SCAN": -11.5, "HSE06": -11.7, "DD-PBE0": -14.7, "HISS": -13.7, "HSE06, relaxed": -11.7}, "proton's_over_deuteron's_in_r²SCAN": 1.2}}, "Arrhenius_fit_of_D": {"activation_energy_eV": {"r²SCAN": 1.32, "HSE06": 1.36, "DD-PBE0": 1.41, "HISS": 1.56, "HSE06, relaxed": 1.36}, "log10_of_D0_in_cm²/s": {"r²SCAN": -1.7, "HSE06": -1.6, "DD-PBE0": -1.4, "HISS": -1.0, "HSE06, relaxed": -1.5}}, "notes": ["The defect was undone at 27 minima of charge +1, and the film gained under 0.05 eV at each."], "run_times": ["rough r²SCAN relaxations of a search, in our DFT code, 33 runs (174 atoms): 41 to 340 s each on 4 vCPUs (AMD EPYC, Intel Xeon).", "rough r²SCAN searches for saddles, from guesses or nudged elastic bands, with their descents, in our DFT code, 352 runs (175 atoms): 93 to 5,487 s each on 4 vCPUs (AMD EPYC, Intel Xeon).", "r²SCAN relaxation and single point, in our DFT code, 7 runs (175 atoms): 158 to 917 s each on 8 vCPUs (AMD EPYC, Intel Xeon).", "single points in HSE06, DD-PBE0, HISS, with the search for lower states, in our DFT code, 16 runs (175 atoms): 39 to 59 s each on one H100.", "HSE06 relaxation and single point, in our DFT code, 7 runs (175 atoms): 21 to 29 s each on one H100.", "the whole cell's rough r²SCAN force constants, by finite differences, in our DFT code, 16 runs (175 atoms): 130 to 188 s each on one H100.", "r²SCAN saddle search and single point, in our DFT code, 9 runs (175 atoms): 186 to 784 s each on 8 vCPUs (AMD EPYC, Intel Xeon).", "HSE06 saddle search and single point, in our DFT code, 9 runs (175 atoms): 27 to 57 s each on one H100.", "the molecule H₂ in each method, in our DFT code (2 atoms): 41 s on one H200."]}